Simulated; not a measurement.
{"formula": "SrEuZnTe3", "space_group": "Cmcm", "property": "relaxed structure and formation energy", "method": {"name": "r²SCAN+rVV10", "program": "dft"}, "notes": ["A learned potential took the relaxation's first steps, and DFT finished it. No distortion of lower symmetry was looked for, except any that an order of spins or orbitals brings, so the crystal may be unstable against one.", "The values with spin–orbit coupling rest on a further run, with no atom moved and the spins started along c. All the others leave it out.", "The hull is built from a list of measured and predicted phases of these elements, in the same method. Most of those were relaxed by a learned potential and then loosely by DFT, which in a few left the potential's cell as it was.", "A label such as Te1 counts that element's sites, in the structure's order.", "Our list of phases has no other structure of this formula, so none was compared.", "r²SCAN can make the volume of a compound of divalent Eu 5% too small.", "r²SCAN+rVV10 can choose the wrong magnetic order, or give one to a crystal that really has none."], "caution": "Some of these results are doubtful; see the notes after them.", "structure": {"cell": {"a": 4.427, "b": 14.588, "c": 12.082}, "sites": [["Sr", "4c", 0, 0.2461, 0.25], ["Eu", "4a", 0, 0, 0], ["Zn", "4c", 0, 0.5352, 0.25], ["Te", "4c", 0, 0.9221, 0.25], ["Te", "8f", 0, 0.3528, 0.5779]], "relaxed_in": "r²SCAN+rVV10", "before_relaxation": {"source": "a calculated one from the Open Quantum Materials Database", "space_group": "Cmcm", "cell": {"a": 4.444, "b": 14.774, "c": 12.129}, "sites": [["Sr", "4c", 0, 0.2452, 0.25], ["Eu", "4a", 0, 0, 0], ["Zn", "4c", 0, 0.5355, 0.25], ["Te", "4c", 0, 0.922, 0.25], ["Te", "8f", 0, 0.3533, 0.5766]]}}, "values": {"formation_energy_eV_per_atom": -1.445, "energy_above_hull_meV_per_atom": 71, "cohesive_energy_eV_per_atom": 3.7, "band_gap_eV": 0.08, "gap_is_direct": false, "least_direct_gap_eV": 0.13, "density_g_per_cm3": 5.85, "volume_Å3_per_atom": 32.51, "magnetic_order": "ferromagnetic", "kind_of_order_is_decided_in_this_method": false, "net_moment_μB_per_formula_unit": 7.0, "formation_energy_with_spin_orbit_eV_per_atom": -1.436, "band_gap_with_spin_orbit_eV": 0.0, "dimensions_of_bonding": 3, "is_polar": false, "nearest_neighbours_Å": {"Zn–Te": 2.64, "Eu–Te": 3.22, "Sr–Te": 3.36}, "neighbours": {"Sr": "6 Te (4 at 3.36 and 2 at 3.39 Å) [SrTe₆ trigonal prism]", "Eu": "6 Te (4 at 3.22 and 2 at 3.23 Å) [EuTe₆ octahedron, angles 87 to 93°]", "Zn": "4 Te (2 at 2.64 and 2 at 2.76 Å) [ZnTe₄ tetrahedron, angles 104 to 112°]", "Te1": "2 Zn at 2.76 Å (107° apart), 2 Eu at 3.23 Å and 2 Sr at 3.39 Å", "Te2": "1 Zn at 2.64 Å, 2 Eu at 3.22 Å and 2 Sr at 3.36 Å"}, "shortest_distances_of_other_pairs_Å": {"Eu–Zn": 3.78, "Sr–Zn": 3.79}, "lowest_mixture_of_other_formulas": [{"formula": "EuTe", "space_group": "Fm-3m", "share_of_atoms": 0.333, "formation_energy_eV_per_atom": -1.973, "structure_is_from": "the Materials Project"}, {"formula": "SrTe", "space_group": "Fm-3m", "share_of_atoms": 0.333, "formation_energy_eV_per_atom": -2.04, "structure_is_from": "the Materials Project"}, {"formula": "ZnTe", "space_group": "F-43m", "share_of_atoms": 0.333, "formation_energy_eV_per_atom": -0.534, "structure_is_from": "the Materials Project"}], "energy_above_that_mixture_meV_per_atom": 71}, "notes_on_the_results": {"notes": ["Through its 6 Te, Sr shares faces with 2 Sr, edges with 2 Eu and 3 Zn, and corners with 8 Eu and 2 Zn. Through its 6 Te, Eu shares edges with 2 Sr, 2 Eu and 4 Zn, and corners with 8 Sr and 2 Eu (Eu–Te–Eu 139°). Through its 4 Te, Zn shares edges with 3 Sr and 4 Eu, and corners with 2 Sr and 2 Zn (Zn–Te–Zn 107°).", "The formation energy is relative to fcc Sr (ferromagnetic in r²SCAN+rVV10, unlike the real metal; the moments lower that metal by about 8 meV per Sr atom), distorted bcc Eu (antiferromagnetic in r²SCAN+rVV10), hcp Zn and trigonal Te.", "The magnetic order is undecided, since the lowest states are too close to rank with confidence.", "The band gap is indirect, from Γ to the zone-boundary point k = (0, 1, 0). Both edges of the gap belong to the majority spin. The least direct gap within one spin lies at the zone-boundary point k = (0, 1, 0). r²SCAN puts europium's filled 4f states too high, so the real gap may be much wider than r²SCAN's. Here k is in the reciprocal axes of the conventional cell.", "With spin–orbit coupling it has no gap, as the valence and conduction bands, of both spins together, touch."], "on_the_method": {"known_error": "On compounds with a large volume per atom in our tests, it missed measured formation enthalpies by 0.06 eV per atom and volumes by 1.7% on average. Its competing phases and elements may have used any of our builds. Put on one zero, their energies agreed within 0.13 meV per atom in nine of ten, but about one magnetic run in fifty ended in another state."}}, "run_times": {"relaxation_and_ground_state": ["The learned potential PET-OMat, first guess at the structure, which DFT may not use (12 atoms): 7 s on 4 vCPUs (AMD EPYC).", "r²SCAN+rVV10 single point (12 atoms, 24 k-points, spin-polarised): 14 s on 4 vCPUs (AMD EPYC).", "r²SCAN+rVV10 single point, 15 runs (spin-polarised): from 8 s (12 atoms, 96 k-points, light settings) to 66 s (24 atoms, 160 k-points) on 16 vCPUs, summing to 7.8 min.", "r²SCAN+rVV10 relaxation (12 atoms, 81 k-points, spin-polarised, 6 steps): 15 s on 16 vCPUs (AMD EPYC).", "r²SCAN+rVV10 single point with band energies, 3 runs (12 atoms, spin-polarised): from 12 s (80 k-points, bands at 10 k-points) to 57 s (320 k-points, bands at 18 k-points) on 16 vCPUs, summing to 1.8 min.", "r²SCAN+rVV10+SOC single point with band energies (12 atoms, 80 k-points, bands at 10 k-points): 29 s on 16 vCPUs (AMD EPYC).", "Together these used 2.8 vCPU-hours."]}}